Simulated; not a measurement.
{"material": "amorphous SiO₂/largely crystalline HfO₂ with an oxide layer of 75% In and 25% Mg", "family": "dipole layers between amorphous silica and largely crystalline hafnia", "design": {"dopant": "Mg", "codopant": "In", "share": 75}, "added_cations_1e14_per_cm2": {"In": 5.44, "Mg": 1.81}, "method": "Learned potentials made this structure. NEP89 quenched the two films, and PET-MAD relaxed them, and then, with every mass set to 25 u, melted the middle of the stack at 5000 K, held it at 3200 K for 4.5 ps, cooled it to 1400 K in 9 ps and then to 100 K, and relaxed it. r²SCAN at 500 eV (PAW, Γ point, dipole correction) then relaxed it for up to 12 steps, towards 0.12 eV/Å. Atoms tagged 0 stayed where the potentials put them, and those tagged 2 moved as one body. The undoped stacks' and crystalline oxides' values were calculated beforehand in the DFT code, with the same PAW files. A threshold shift is the vacuum step of a blank, which is the same stack with a layer of HfO₂, less this stack's.", "check_against_measurements": "This method missed its check: for six elements, differences between mean shifts were 0.32 V off, where 0.25 was allowed and predicting no change gives 0.44. That supports a large change's direction, and not its size. The other quantities are unchecked. No measured shift was compared for In.", "limits": "There is no silicon channel, gate metal or fixed charge, and the layer was put at the interface by hand. The potentials have no explicit long-range electrostatics. PET-MAD's energies favour large dipoles more than r²SCAN's do, so it probably exaggerates differences between layers. The slab's free faces can set its gap. The melt's height is fixed by an assumed volume for each oxide, which the added thickness mostly repeats.", "note": "This is one small glass. Its step scatters from glass to glass by 0.6 to 1.2 V, depending on the layer, so only the mean of many is a prediction. A state's shares are as the DFT code divides it among the atoms, and another division would give other shares.", "zero_of_the_shifts": "The blank only adds HfO₂ to HfO₂, which should shift nothing, yet its vacuum step lies 0.26 ± 0.05 V from that of the stack with no layer, for an unknown cause. So the zero of these shifts is unsure by about that much, and those from the blank were mostly more negative than the measured ones.", "threshold_shift_of_all_cells_V": {"mean": -0.276, "standard_error": 0.065, "cells": 128, "mean_from_the_stack_with_no_layer": -0.012}, "r2SCAN": {"vacuum_step_hafnia_less_silica_eV": -0.828, "slab_gap_eV": 2.785, "highest_filled_state_shares": {"O": 0.95, "Si": 0.0, "Hf": 0.05, "In": 0.0, "Mg": 0.0}, "lowest_empty_state_shares": {"O": 0.55, "Si": 0.02, "Hf": 0.06, "In": 0.34, "Mg": 0.02}, "threshold_shift_V": -0.761, "largest_force_left_eV_per_angstrom": 0.31, "dopants": {"In": {"effective_coordination_number": 4.92, "oxygen_bond_angstrom": 2.138, "share_of_its_oxygens_on_Si": 0.29, "share_of_its_oxygens_on_Hf": 0.67}, "Mg": {"effective_coordination_number": 3.92, "oxygen_bond_angstrom": 1.996, "share_of_its_oxygens_on_Si": 0.38, "share_of_its_oxygens_on_Hf": 0.62}}, "Si_O_Si_bridges": 46, "oxygens_on_one_Si": 5, "O_O_bonds": 0}, "structure_from_the_learned_potentials": {"cell_angstrom": [10.5, 10.5, 29.0], "elements": "O Si O O Si O O O O O O O Si Si O O Si Si O O Si O O O O O O Si Si O Si Si O Si Si Si O Si O O O Si Si O O O O O Si Si O O Si Si O O O O O O Si O O O O Si O O O O Si O O O O Hf O O Hf O O O O O O O Hf O O O O O O Hf O O O O Hf O O O Hf Hf O O Hf Hf O O O O O O O O Hf O Hf O Hf Hf O Hf O Hf O Hf O Hf Hf O Hf O O Hf O Hf Hf O O Hf O Hf O In O In In O O O O Mg In O O O Mg In O O In", "tags": "1110101000100111000001001001111110110001010111110001001000010100101100101222221122111122212121221122121111222111111212221222212121112121222112111111111111111111111", "positions_angstrom": [[2.016, 5.449, 10.174], [2.088, 8.285, 12.129], [10.103, 1.525, 11.29], [10.174, 3.996, 5.298], [5.982, 1.819, 11.817], [6.128, 1.006, 5.776], [5.677, 1.747, 10.226], [4.032, 7.667, 8.4], [0.287, 7.834, 7.614], [8.171, 8.088, 7.964], [4.259, 5.604, 13.052], [9.475, 1.37, 5.69], [5.433, 10.312, 6.671], [3.194, 4.405, 9.631], [9.884, 8.445, 9.92], [8.548, 9.918, 11.594], [9.619, 8.668, 8.364], [2.504, 10.096, 6.932], [2.319, 4.42, 5.677], [2.261, 8.677, 6.13], [0.765, 8.012, 6.07], [6.893, 7.126, 9.993], [1.303, 0.606, 6.559], [10.314, 9.224, 5.459], [8.516, 7.425, 12.032], [5.412, 8.695, 6.353], [7.575, 3.194, 5.6], [3.199, 6.227, 14.133], [4.833, 9.469, 11.884], [4.558, 4.728, 10.483], [6.948, 7.13, 11.603], [8.678, 0.936, 11.036], [10.224, 4.127, 9.889], [4.936, 7.294, 7.096], [5.159, 4.771, 12.01], [1.103, 4.183, 10.774], [6.409, 2.52, 7.903], [6.594, 1.3, 8.964], [6.242, 6.45, 7.543], [2.315, 3.132, 10.261], [8.523, 5.543, 8.522], [9.472, 8.616, 11.451], [10.264, 0.127, 6.343], [8.067, 1.027, 9.541], [0.598, 4.143, 12.306], [3.377, 9.193, 12.587], [9.752, 5.911, 14.63], [5.914, 8.265, 12.173], [9.132, 2.937, 6.007], [0.816, 5.0, 5.931], [6.099, 10.469, 8.153], [2.335, 8.11, 10.531], [6.217, 2.586, 6.278], [9.75, 4.507, 8.396], [2.054, 7.004, 13.151], [9.269, 3.171, 7.611], [0.504, 5.069, 7.529], [4.152, 6.164, 6.219], [0.719, 6.55, 5.366], [4.534, 9.469, 10.286], [3.755, 4.588, 6.45], [2.469, 4.998, 14.817], [2.544, 9.824, 8.524], [3.454, 4.271, 8.013], [0.418, 8.624, 12.252], [7.463, 6.754, 8.536], [5.417, 3.205, 12.443], [7.637, 1.863, 12.009], [3.888, 0.28, 6.53], [4.923, 3.544, 5.951], [3.356, 8.744, 9.425], [9.679, 10.195, 7.806], [1.482, 9.401, 14.53], [2.757, 2.449, 21.682], [0.031, 2.441, 21.876], [4.161, 7.69, 22.172], [2.789, 0.692, 23.632], [8.041, 0.693, 23.633], [7.767, 2.402, 19.632], [6.654, 0.648, 19.634], [0.025, 5.937, 21.881], [8.035, 4.192, 23.647], [7.696, 3.91, 15.334], [9.291, 5.908, 17.922], [0.489, 7.8, 16.48], [4.031, 0.489, 19.855], [9.408, 4.188, 22.172], [2.785, 4.189, 23.642], [0.35, 0.686, 23.691], [1.351, 0.718, 16.731], [2.749, 5.935, 21.684], [0.994, 2.339, 18.879], [7.998, 5.935, 21.686], [2.973, 6.091, 19.516], [8.008, 2.451, 21.686], [0.032, 9.436, 21.873], [6.345, 9.442, 17.821], [3.949, 7.774, 20.101], [1.499, 2.44, 23.264], [8.038, 7.688, 23.637], [9.228, 7.619, 20.036], [5.597, 7.695, 23.702], [7.858, 5.836, 19.518], [7.848, 2.256, 16.291], [9.01, 2.687, 17.996], [10.087, 2.39, 14.374], [4.161, 4.192, 22.171], [6.75, 2.443, 23.269], [5.278, 9.44, 21.88], [9.214, 0.706, 16.531], [6.725, 5.447, 17.7], [0.862, 3.808, 16.684], [6.623, 4.125, 19.839], [7.16, 7.621, 15.989], [0.865, 9.646, 19.115], [0.347, 7.689, 23.696], [5.14, 0.704, 18.186], [5.601, 0.692, 23.694], [9.413, 7.686, 22.169], [5.594, 4.192, 23.7], [2.836, 9.386, 19.501], [4.167, 0.693, 22.168], [2.786, 7.688, 23.639], [6.745, 5.941, 23.272], [5.282, 2.444, 21.879], [5.179, 4.103, 18.37], [5.274, 5.943, 21.885], [0.122, 7.614, 18.408], [2.756, 9.439, 21.683], [0.057, 4.085, 18.462], [7.884, 9.556, 16.193], [1.036, 5.704, 19.187], [1.498, 9.436, 23.264], [8.987, 9.15, 17.97], [8.008, 9.439, 21.684], [10.423, 0.737, 18.267], [0.344, 4.187, 23.698], [9.418, 0.688, 22.166], [6.748, 9.44, 23.266], [9.163, 0.728, 19.954], [2.205, 7.72, 18.355], [1.494, 5.936, 23.268], [6.711, 7.517, 19.469], [7.698, 9.301, 19.552], [9.141, 9.391, 14.625], [8.153, 5.773, 16.017], [4.076, 2.465, 17.662], [0.007, 7.817, 14.423], [5.664, 7.385, 17.512], [4.22, 5.893, 17.891], [3.736, 9.733, 17.599], [5.386, 0.416, 12.405], [6.514, 2.443, 17.857], [2.196, 2.41, 17.244], [0.597, 4.284, 14.649], [6.569, 5.611, 12.047], [3.743, 7.325, 15.214], [9.184, 4.175, 20.06], [9.631, 2.859, 12.542], [0.216, 0.487, 14.936], [6.731, 0.662, 15.802], [3.944, 4.344, 19.936], [2.482, 8.703, 16.237]]}, "structure_after_r2SCAN": {"cell_angstrom": [10.5, 10.5, 29.0], "elements": "O Si O O Si O O O O O O O Si Si O O Si Si O O Si O O O O O O Si Si O Si Si O Si Si Si O Si O O O Si Si O O O O O Si Si O O Si Si O O O O O O Si O O O O Si O O O O Si O O O O Hf O O Hf O O O O O O O Hf O O O O O O Hf O O O O Hf O O O Hf Hf O O Hf Hf O O O O O O O O Hf O Hf O Hf Hf O Hf O Hf O Hf O Hf Hf O Hf O O Hf O Hf Hf O O Hf O Hf O In O In In O O O O Mg In O O O Mg In O O In", "tags": "1110101000100111000001001001111110110001010111110001001000010100101100101222221122111122212121221122121111222111111212221222212121112121222112111111111111111111111", "positions_angstrom": [[2.046, 5.357, 10.229], [2.182, 8.412, 12.349], [10.083, 1.56, 11.363], [10.174, 3.996, 5.298], [6.002, 1.742, 11.804], [6.128, 1.006, 5.776], [5.675, 1.736, 10.221], [4.032, 7.667, 8.4], [0.287, 7.834, 7.614], [8.171, 8.088, 7.964], [4.424, 5.58, 12.965], [9.475, 1.37, 5.69], [5.433, 10.312, 6.671], [3.209, 4.335, 9.623], [9.872, 8.461, 9.899], [8.639, 9.86, 11.628], [9.619, 8.668, 8.364], [2.504, 10.096, 6.932], [2.319, 4.42, 5.677], [2.261, 8.677, 6.13], [0.765, 8.012, 6.07], [6.86, 7.076, 9.973], [1.303, 0.606, 6.559], [10.314, 9.224, 5.459], [8.584, 7.241, 11.943], [5.412, 8.695, 6.353], [7.575, 3.194, 5.6], [3.378, 6.144, 14.067], [5.037, 9.335, 11.856], [4.594, 4.61, 10.446], [7.025, 6.973, 11.56], [8.712, 0.882, 11.051], [10.223, 4.11, 9.887], [4.936, 7.294, 7.096], [5.236, 4.654, 11.946], [1.115, 4.059, 10.738], [6.409, 2.52, 7.903], [6.594, 1.3, 8.964], [6.242, 6.45, 7.543], [2.318, 3.037, 10.182], [8.523, 5.543, 8.522], [9.489, 8.5, 11.437], [10.264, 0.127, 6.343], [8.058, 0.985, 9.569], [0.636, 3.934, 12.277], [3.737, 8.942, 12.686], [9.896, 5.426, 14.328], [6.139, 8.172, 12.181], [9.132, 2.937, 6.007], [0.816, 5.0, 5.931], [6.099, 10.469, 8.153], [2.388, 8.31, 10.676], [6.217, 2.586, 6.278], [9.75, 4.507, 8.396], [2.194, 6.932, 13.177], [9.269, 3.171, 7.611], [0.504, 5.069, 7.529], [4.152, 6.164, 6.219], [0.719, 6.55, 5.366], [4.669, 9.399, 10.274], [3.755, 4.588, 6.45], [2.677, 4.89, 14.728], [2.544, 9.824, 8.524], [3.454, 4.271, 8.013], [0.41, 8.213, 12.138], [7.463, 6.754, 8.536], [5.393, 3.102, 12.445], [7.643, 1.816, 11.998], [3.888, 0.28, 6.53], [4.923, 3.544, 5.951], [3.384, 8.768, 9.466], [9.679, 10.195, 7.806], [1.688, 9.349, 13.761], [2.978, 1.987, 21.192], [0.252, 1.979, 21.387], [4.382, 7.229, 21.682], [3.01, 0.23, 23.143], [8.262, 0.231, 23.144], [7.997, 1.977, 19.124], [6.908, 0.186, 19.161], [0.246, 5.476, 21.392], [8.256, 3.73, 23.158], [7.747, 3.496, 14.709], [9.527, 5.458, 17.397], [0.819, 7.626, 15.974], [4.268, 0.033, 19.444], [9.629, 3.726, 21.683], [3.006, 3.728, 23.153], [0.571, 0.224, 23.202], [1.549, 0.168, 16.129], [2.969, 5.473, 21.195], [1.2, 1.791, 18.392], [8.219, 5.473, 21.197], [3.183, 5.628, 19.048], [8.229, 1.989, 21.197], [0.253, 8.974, 21.384], [6.482, 8.998, 17.329], [4.199, 7.319, 19.604], [1.72, 1.978, 22.775], [8.259, 7.227, 23.148], [9.465, 7.148, 19.533], [5.817, 7.233, 23.212], [8.082, 5.396, 19.018], [8.095, 1.863, 15.726], [9.203, 2.347, 17.449], [9.956, 2.092, 14.304], [4.382, 3.73, 21.682], [6.971, 1.982, 22.78], [5.498, 8.978, 21.391], [9.36, 0.223, 16.161], [6.901, 5.015, 17.211], [1.214, 3.261, 16.262], [6.86, 3.69, 19.346], [7.302, 7.188, 15.467], [1.068, 9.19, 18.626], [0.567, 7.227, 23.207], [5.366, 0.286, 17.78], [5.822, 0.23, 23.205], [9.634, 7.225, 21.68], [5.815, 3.73, 23.211], [3.045, 8.927, 19.063], [4.388, 0.232, 21.679], [3.007, 7.226, 23.15], [6.966, 5.479, 22.783], [5.503, 1.982, 21.39], [5.387, 3.646, 17.897], [5.495, 5.481, 21.396], [0.34, 7.144, 17.898], [2.976, 8.977, 21.194], [0.303, 3.576, 18.0], [7.996, 9.128, 15.74], [1.258, 5.197, 18.684], [1.719, 8.974, 22.775], [9.146, 8.644, 17.488], [8.228, 8.977, 21.195], [10.596, 0.218, 17.822], [0.565, 3.725, 23.209], [9.639, 0.226, 21.677], [6.969, 8.978, 22.777], [9.39, 0.296, 19.449], [2.368, 7.257, 18.004], [1.715, 5.474, 22.779], [6.915, 7.045, 18.93], [7.876, 8.806, 19.076], [9.331, 8.972, 14.234], [8.216, 5.301, 15.564], [4.291, 2.001, 17.208], [0.088, 7.319, 14.061], [5.706, 6.965, 16.911], [4.391, 5.39, 17.409], [3.88, 9.427, 17.191], [5.524, 0.31, 12.374], [6.741, 1.985, 17.38], [2.438, 1.816, 16.801], [0.909, 3.97, 14.388], [6.687, 5.424, 11.936], [3.998, 7.228, 15.141], [9.421, 3.71, 19.565], [9.364, 2.914, 12.607], [0.204, 0.167, 14.417], [6.967, 0.273, 15.26], [4.178, 3.877, 19.468], [2.601, 8.779, 15.682]]}, "run_times": ["melt and quench of 2 cells with the learned potential PET-MAD, 64 runs (163 atoms): 2,043 to 5,865 s each on 4 vCPUs (AMD EPYC, Intel Xeon).", "r²SCAN relaxation, 128 runs (163 atoms): 87 to 713 s each on 16 vCPUs (AMD EPYC, Intel Xeon).", "HSE06 single point, 4 runs (163 atoms): 634 to 851 s each on 16 vCPUs (AMD EPYC, Intel Xeon)."]}